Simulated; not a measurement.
{"formula": "CaIr3Si7", "space_group": "R-3c", "property": "dilute substitutional solute", "of": {"solute": "As"}, "method": {"name": "r²SCAN supercell, relaxed in a fixed cell and corrected for its strain", "program": "dft", "known_error": "In pure non-magnetic metals, plain r²SCAN missed 22 measured heats of solution by 0.13 eV on average and up to 0.5, 32 changes of volume by 0.6 Å³ and up to 3.8, with transition metals' the worst, and 18 bindings with a vacancy by 0.07 eV and up to 0.2, and all three heats at saturation were 0.3 to 0.7 eV too high; no compound was checked."}, "notes": ["One atom of As took the place of one of Si or Ca or Ir in a supercell of 88 atoms that repeats every 11.0 Å, and the atoms were relaxed in the fixed cell. Each of four unlike sites was calculated.", "An element's sites are numbered in the order in which the structure lists them.", "The values leave out spin–orbit coupling."], "caution": "Some of these results are doubtful; see the notes after them.", "structure": {"cell": {"a": 7.601, "c": 20.002}, "sites": [["Ca", "6b", 0, 0, 0], ["Ir", "18e", 0.3206, 0, 0.25], ["Si", "6a", 0, 0, 0.25], ["Si", "36f", 0.0129, 0.2016, 0.1372]], "relaxed_in": "r²SCAN", "starting_structure": "a calculated one from the Materials Project"}, "values": {"replaces": "Si", "site": ["Si", "36f", 0.0129, 0.2016, 0.1372], "heat_of_solution_from_its_element_eV": 0.23, "chemical_potential_of_the_replaced_atom_for_that_heat_from_its_element_eV": -0.13, "heat_of_solution_at_saturation_eV": 1.09, "change_of_volume_Å3_per_solute_atom": 3.2}, "ground_state": {"method": "r²SCAN", "program": "dft", "energy_above_hull_meV_per_atom": 0, "magnetic_order": "none"}, "notes_on_the_results": {"notes": ["Its heat of solution on Si2 is 0.23 eV, counted from black As (space group Cmce, not its usual form). That is for the growth of the host that favours the solute most, with a chemical potential, counted from the element at 0 K, of −0.13 eV for Si, in equilibrium with solid Ir₃Si₅ from the Materials Project and solid CaIr₂Si₂ (structure by analogy). The heat would be 0.52 eV on Si1, 1.32 eV on Ca and 1.63 eV on Ir, in the growth that favours each. So those differences needn't be site preferences. The As prefers the site of Si2 to that of Ca by 1.35 eV where the host is grown poorest in Si, the site of Si2 to that of Ca by 0.96 eV where it is poorest in Ca, and the site of Si2 to that of Ir by 1.27 eV where it is poorest in Ir. At saturation the heat on Si2 is 1.09 eV, with chemical potentials, counted from the elements at 0 K, of −0.72 eV for As and 0.00 eV for Si, in equilibrium with solid Ir₃Si₅ from the Materials Project and solid Ca₃Si₂As₄ from the Materials Project. The higher the heat at saturation, the less dissolves.", "With the As on Si2, relaxing moves the nearest atoms: 3 Ir by 0.04 Å outwards on average; 5 Si by 0.07 Å outwards on average. The As ends 0.05 Å off the site, and as nearest neighbours has 3 Ir at 2.49 to 2.57 Å and 5 Si at 2.60 to 2.85 Å. By the cell's stress and the host's bulk modulus, each atom of As would swell the crystal by 3.2 Å³, or 21% of a mean atom's volume. This state has no moments, and no run started with one on the solute.", "On Si1 the As would change the volume by +2.9 Å³, and has 3 Ir at 2.46 Å and 6 Si at 2.76 Å. On Ca it would change the volume by −1.1 Å³, ends 0.63 Å off the site, and has 3 Ir at 2.60 to 2.70 Å and 3 Si at 2.72 to 2.90 Å. On Ir it would change the volume by +10.3 Å³, and has 7 Si at 2.40 to 2.86 Å.", "No site between the atoms was calculated. Each cell was relaxed again after the As had been pushed 0.3 Å off its place, so that no symmetry could hold it. That lowered the cell's energy by 0.30 eV for the lone As on Ca, and the results above are for that form. A lower form may still have been missed. Zero-point motion and the entropy of vibrations are left out."]}, "run_times": {"this_property": ["Choice of a supercell: 3 s on 16 vCPUs (AMD EPYC).", "r²SCAN single point, 13 runs: from 10 s (22 atoms, 432 k-points) to 5.8 min (88 atoms, 108 k-points) on 16 vCPUs (AMD EPYC), summing to 27 min.", "r²SCAN relaxation in a fixed cell, 13 runs (88 atoms, 3×3×3 k-mesh): from 33 s (4 steps) to 3.1 min (9 steps) on 16 vCPUs (AMD EPYC), summing to 22 min.", "Together these used 13 vCPU-hours.", "Its runs, timed or not, include those on the perfect crystal, but not any shared ones behind its elements' energies and its competing phases."]}}